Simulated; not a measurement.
{"formula": "K2NiTiS4", "space_group": "C2/c", "property": "refractive index and optical absorption", "method": {"name": "r²SCAN+rVV10 by independent particles, moved to HSE06's gap, without excitons, local fields, phonons or spin–orbit coupling", "program": "dft", "known_error": "We have no test on magnets, and in our tests on 54 other crystals with direct gaps over 1.2 eV, it missed the refractive index measured below the gap by 3% on average."}, "notes": ["HSE06 can open a false gap in a magnetic chalcogenide, pnictide or intermetallic compound of V, Cr, Fe, Co or Ni that is really a metal, or make a real gap far too wide: in one of our tests three times the measured one.", "The onsets share the error of HSE06's gap. In our tests on 44 magnetic insulators of 3d metals, HSE06 missed the measured gap, mostly an edge of absorption, by 0.7 eV on average, and was usually too wide.", "The remaining notes are on the crystal's structure and ground state.", "Without a U, the gap in r²SCAN+rVV10 of a compound with moments on an open d shell can be several times too narrow.", "r²SCAN+rVV10 can choose the wrong magnetic order, or give one to a crystal that really has none."], "caution": "Some of these results are doubtful; see the notes after them.", "structure": {"cell": {"a": 5.574, "b": 22.778, "c": 6.954, "beta": 113.32}, "sites": [["K", "4e", 0, 0.0529, 0.25], ["K", "4e", 0, 0.6957, 0.25], ["Ni", "4e", 0, 0.3695, 0.25], ["Ti", "4e", 0, 0.8753, 0.25], ["S", "8f", 0.1407, 0.1798, 0.5466], ["S", "8f", 0.1466, 0.4284, 0.0555]], "relaxed_in": "r²SCAN+rVV10", "starting_structure": "a calculated one from the Alexandria database"}, "values": {"refractive_index_at_long_wavelengths": 2.14, "electronic_permittivity": 4.58, "refractive_index_at_589_nm": 2.31, "refractive_index_at_589_nm_by_polarisation": {"along b": 2.16, "at 13° from c": 2.21, "at 10° from a": 2.55}, "birefringence_at_long_wavelengths": 0.296, "birefringence_at_589_nm": 0.388, "abbe_number": null, "onset_of_direct_absorption_at_1_per_μm_eV": 2.48, "onset_above_band_gap_eV": 0.07, "onset_of_direct_absorption_at_10_per_μm_eV": 2.57, "direct_absorption_at_589_nm_per_μm": 0, "efficiency_of_an_ideal_solar_cell_0.5_μm_thick_by_direct_absorption_percent": 12.1}, "ground_state": {"method": "r²SCAN+rVV10", "program": "dft", "energy_above_hull_meV_per_atom": 50, "magnetic_order": "antiferromagnetic"}, "notes_on_the_results": {"notes": ["Every transition is moved up by 1.44 eV, which makes the least direct gap 2.48 eV, as in HSE06. The band gap in HSE06 is 2.41 eV, and without phonons nothing is absorbed between the two.", "The transition across r²SCAN+rVV10's least direct gap is weak: its Kane energy 2|p|²/m is 0.02 eV, as a mean over polarisations. The first transition at that point whose mean Kane energy is 1 eV or more lies 2.27 eV higher. But absorption is strong just above that gap, so the transition across the least direct gap doesn't describe the edge.", "The polarisations' onsets lie close together: their spread, from where one reaches 1 per μm to where all do, is 0.07 eV.", "Up to 9 eV, the mean ε₂, smoothed by 0.1 eV, has peaks of 2.2 at 3.0 eV, 6.0 at 4.8 eV and 4.8 at 6.5 eV.", "The mean index rises by 0.4038 from 656 to 486 nm, for an Abbe number of 3.3, which doesn't count, since the crystal absorbs at or near those wavelengths.", "Sunlight (AM1.5G) offers 7.3 mA/cm² above the band gap of 2.41 eV, of which a film 500 nm thick on a mirror, with no reflection at its front, absorbs 6.2 by direct transitions. With only the radiative loss of a perfect absorber with that gap, a film's efficiency would be 12.1%. That is as uncertain as the absorption near the edge.", "The shift exceeds the gap that it corrects, so the strength of the absorption near the edge is uncertain. Where that absorption is strong, the index is uncertain too, even at long wavelengths. In a magnet one shift for all transitions is crude, and those within an ion's own shell, which colour many such crystals, are missing.", "The remaining notes are on the crystal's structure and ground state.", "The crystal's relaxation began in space group Fddd with 16 atoms in the primitive cell, and didn't keep that symmetry."]}, "run_times": {"this_property": ["HSE06 single point with band energies (32 atoms, 12 k-points, bands at 9 k-points, spin-polarised): 2.1 min on 32 vCPUs (Intel Xeon).", "r²SCAN+rVV10 single point with independent-particle optics (32 atoms, 60 k-points, 30-point k-mesh for the optics, 331 bands, k·p interpolation between the k-points, spin-polarised): 3.8 min on 16 vCPUs (Intel Xeon).", "r²SCAN+rVV10 single point with independent-particle optics (32 atoms, 60 k-points, 1 k-point for the optics, 88 empty bands, spin-polarised): 3.2 min on 16 vCPUs (Intel Xeon).", "Together these used 3.0 vCPU-hours."]}}